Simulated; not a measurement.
{"formula": "SrCu3O4", "space_group": "P4/mmm", "property": "surface energy and work function", "of": {"face": "(1 0 0)", "termination": "half a plane of SrCu, with 2 O at 1.37 Å beneath it as cut"}, "method": {"name": "r²SCAN on a slab", "program": "dft", "known_error": "In our r²SCAN tests on four faces of Fe and Ni, work functions were 0.25 to 1.0 eV too low, and Fe's mean surface energy matched measurement; other magnets' are untested."}, "notes": ["The slab was started in the crystal's magnetic order, and no other was tried at the face.", "The surface stress is rough: in our test on one face of a metal, it went from 0.8 to 1.9 N/m with the mesh and the thickness.", "The moments are sizes, for each element's outermost atoms, however deep those lie. Each is within a sphere whose radius is about 0.4 of its atom's shortest bond, so a change in that bond at the face changes the value by that alone.", "The cut leaves half of one plane on each side, and a face that ends in a whole plane can have very different values.", "The cut breaks 20.6 Sr–O (2.63 Å) and 10.3 Cu–O (1.93 Å) bonds per nm², for the two new faces together.", "The slab is bare and stoichiometric. A learned potential (PET-OMat) chose its cut and starting positions, from which r²SCAN relaxed it. A reconstruction may have been missed, and no other thickness was tried.", "The remaining notes are on the crystal's structure and ground state.", "Without a U, r²SCAN can turn an insulating oxide or halide with moments into a metal.", "r²SCAN can give a metal moments that are too large, or that the real one lacks, and can choose the wrong order."], "caution": "Some of these results are doubtful; see the notes after them.", "values": {"surface_energy_J_per_m2": 1.18, "work_function_eV": 2.39, "tensile_surface_stress_averaged_over_directions_N_per_m": 2.4, "outer_atoms_move_out_from_slab_middle_A": {"Sr": -0.73, "Cu": -1.17}, "moment_within_spheres_of_topmost_atoms_μB": {"Cu": 0.56}, "their_moment_within_spheres_in_the_crystal_μB": {"Cu": 0.48}}, "structure": {"cell": {"a": 5.461, "c": 3.56}, "sites": [["Sr", "1a", 0, 0, 0], ["Cu", "1d", 0.5, 0.5, 0.5], ["Cu", "2e", 0, 0.5, 0.5], ["O", "4k", 0.2509, 0.2509, 0.5]], "relaxed_in": "r²SCAN", "starting_structure": "a calculated one from the Open Quantum Materials Database", "slab": {"atoms": 32, "thickness_A": 10.9, "surface_cell": {"a": 5.46, "b": 7.12, "gamma": 90.0}}}, "ground_state": {"method": "r²SCAN", "program": "dft", "energy_above_hull_meV_per_atom": 38, "magnetic_order": "antiferromagnetic", "kind_of_order_is_decided_in_this_method": false}, "notes_on_the_results": {"notes": ["Those differ slightly, which adds to the error of any difference between the runs, and can by itself fail a check.", "Relaxing forms new Cu–O bonds of 2.06 Å in place of severed ones.", "It moves Cu atoms by up to 2.0 Å, so the values are of a face that has rearranged, and may no longer end as it was cut.", "The slab has a gap of 0.19 eV, at whose middle the Fermi level is taken.", "The remaining notes are on the crystal's structure and ground state.", "Another structure of this formula, one built by analogy in space group Cmmm, lies 11 meV per atom below the crystal.", "The magnetic order is undecided, since the lowest states are too close to rank with confidence."]}, "run_times": {"this_property": ["The learned potential PET-OMat, first guess at the structure, which DFT may not use (16 atoms): 9 s on 4 vCPUs (AMD EPYC).", "The learned potential PET-OMat, screening and relaxations of candidate slabs, 4 runs: from 47 s (at most 96 atoms, 1 face) to 6.2 min (at most 96 atoms, 10 faces) on 16 vCPUs (AMD EPYC), summing to 14 min.", "r²SCAN relaxation in a fixed cell (32 atoms, 49 k-points, spin-polarised, cell with vacuum, 5 steps): 6.8 min on 16 vCPUs (AMD EPYC).", "r²SCAN single point (32 atoms, 100 k-points, spin-polarised, cell with vacuum): 5.6 min on 16 vCPUs (AMD EPYC).", "r²SCAN single point, 7 runs (spin-polarised): from 27 s (16 atoms, 10×10×10 k-mesh) to 4.0 min (48 atoms, 56 k-points, cell with vacuum) on 16 vCPUs, summing to 12 min.", "r²SCAN relaxation in a fixed cell, 3 runs (spin-polarised, cell with vacuum): from 75 s (48 atoms, 30 k-points, 7 steps) to 2.4 min (64 atoms, 25 k-points, 5 steps) on 16 vCPUs (AMD EPYC), summing to 5.2 min.", "r²SCAN single point with band energies (32 atoms, 80 k-points, bands at 22 k-points, spin-polarised, cell with vacuum): 4.8 min on 16 vCPUs (Intel Xeon).", "Together these used 13 vCPU-hours.", "These runs were for 4 cuts of its faces together."]}}